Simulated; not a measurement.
{"material": "amorphous SiO₂/largely crystalline HfO₂ with an oxide layer of 75% Be and 25% In", "family": "dipole layers between amorphous silica and largely crystalline hafnia", "design": {"dopant": "In", "codopant": "Be", "share": 75}, "added_cations_1e14_per_cm2": {"Be": 5.44, "In": 1.81}, "method": "Learned potentials made this structure. NEP89 quenched the two films, and PET-MAD relaxed them, and then, with every mass set to 25 u, melted the middle of the stack at 5000 K, held it at 3200 K for 4.5 ps, cooled it to 1400 K in 9 ps and then to 100 K, and relaxed it. r²SCAN at 500 eV (PAW, Γ point, dipole correction) then relaxed it for up to 12 steps, towards 0.12 eV/Å. Atoms tagged 0 stayed where the potentials put them, and those tagged 2 moved as one body. The undoped stacks' and crystalline oxides' values were calculated beforehand in the DFT code, with the same PAW files. A threshold shift is the vacuum step of a blank, which is the same stack with a layer of HfO₂, less this stack's.", "check_against_measurements": "This method missed its check: for six elements, differences between mean shifts were 0.32 V off, where 0.25 was allowed and predicting no change gives 0.44. That supports a large change's direction, and not its size. The other quantities are unchecked. No measured shift was compared for Be. No measured shift was compared for In.", "limits": "There is no silicon channel, gate metal or fixed charge, and the layer was put at the interface by hand. The potentials have no explicit long-range electrostatics. PET-MAD's energies favour large dipoles more than r²SCAN's do, so it probably exaggerates differences between layers. The slab's free faces can set its gap. The melt's height is fixed by an assumed volume for each oxide, which the added thickness mostly repeats.", "note": "This is one small glass. Its step scatters from glass to glass by 0.6 to 1.2 V, depending on the layer, so only the mean of many is a prediction. A state's shares are as the DFT code divides it among the atoms, and another division would give other shares.", "zero_of_the_shifts": "The blank only adds HfO₂ to HfO₂, which should shift nothing, yet its vacuum step lies 0.26 ± 0.05 V from that of the stack with no layer, for an unknown cause. So the zero of these shifts is unsure by about that much, and those from the blank were mostly more negative than the measured ones.", "threshold_shift_of_all_cells_V": {"mean": 0.143, "standard_error": 0.076, "cells": 128, "mean_from_the_stack_with_no_layer": 0.407}, "r2SCAN": {"vacuum_step_hafnia_less_silica_eV": -1.581, "slab_gap_eV": 3.809, "highest_filled_state_shares": {"Si": 0.02, "O": 0.95, "Hf": 0.02, "Be": 0.01, "In": 0.0}, "lowest_empty_state_shares": {"Si": 0.02, "O": 0.5, "Hf": 0.08, "Be": 0.03, "In": 0.37}, "threshold_shift_V": 0.04, "largest_force_left_eV_per_angstrom": 0.07, "dopants": {"Be": {"effective_coordination_number": 3.43, "oxygen_bond_angstrom": 1.609, "share_of_its_oxygens_on_Si": 0.45, "share_of_its_oxygens_on_Hf": 0.75}, "In": {"effective_coordination_number": 4.53, "oxygen_bond_angstrom": 2.161, "share_of_its_oxygens_on_Si": 0.3, "share_of_its_oxygens_on_Hf": 0.8}}, "Si_O_Si_bridges": 39, "oxygens_on_one_Si": 18, "O_O_bonds": 0}, "structure_from_the_learned_potentials": {"cell_angstrom": [10.5, 10.5, 29.0], "elements": "Si O Si O O O O Si Si Si O Si Si O O O O O Si O O O Si Si O O Si O O Si Si O Si O O O O O Si O O Si O O O O O Si Si O O O O Si Si O O O O O O Si Si O O O O Si O Si O O O Hf Hf O Hf Hf O Hf Hf O O O O O O O O O Hf Hf Hf O O O O O O O Hf Hf Hf Hf O O O O Hf O O O Hf O O Hf O O O O O Hf O O O O O Hf O O O O Hf O Hf Hf Hf Hf O O O O O Hf Be O Be In O Be In O O Be O O O O Be O Be", "tags": "11111001000011011001110101010110000100111000010100101100000111001011101122211121121121111122211112121112121211111212221211212212111211111211122111111111111111111", "positions_angstrom": [[6.378, 6.917, 9.981], [0.63, 9.489, 12.403], [1.294, 2.631, 10.677], [1.573, 7.383, 17.159], [7.286, 0.372, 10.238], [4.228, 0.771, 6.387], [3.615, 0.023, 8.741], [10.196, 6.362, 10.518], [8.544, 1.323, 6.503], [1.654, 8.799, 7.007], [7.317, 7.693, 6.484], [6.32, 3.353, 6.539], [7.146, 3.469, 16.329], [7.222, 3.387, 10.4], [10.498, 6.438, 8.928], [8.238, 7.08, 17.168], [7.733, 4.325, 12.899], [3.289, 8.769, 6.838], [4.272, 9.977, 7.356], [6.718, 8.37, 10.552], [10.459, 2.887, 11.546], [2.493, 5.439, 13.486], [1.027, 1.058, 6.218], [5.88, 2.955, 9.595], [3.034, 5.487, 8.404], [5.122, 1.713, 10.314], [7.544, 6.204, 7.127], [0.866, 5.993, 11.607], [8.376, 9.32, 8.367], [4.792, 1.021, 11.739], [7.701, 4.645, 11.33], [3.107, 3.1, 7.513], [0.102, 6.146, 7.348], [7.594, 2.522, 5.954], [7.888, 10.376, 6.087], [6.618, 0.308, 14.687], [9.104, 5.886, 6.82], [1.35, 9.315, 8.549], [1.674, 8.748, 16.308], [9.792, 10.387, 10.25], [9.1, 5.214, 10.771], [2.081, 4.222, 8.048], [1.308, 1.248, 7.824], [0.946, 4.78, 7.041], [2.177, 1.953, 5.44], [2.441, 3.068, 11.773], [8.712, 1.345, 8.147], [7.085, 9.705, 11.348], [7.343, 9.203, 7.087], [6.665, 4.953, 6.546], [5.052, 2.243, 12.807], [1.139, 9.95, 5.96], [5.843, 10.259, 12.224], [3.992, 5.558, 9.7], [8.544, 0.18, 9.271], [5.803, 9.532, 7.479], [6.145, 2.661, 8.017], [0.892, 7.412, 6.699], [7.179, 6.339, 8.706], [1.481, 0.732, 14.347], [1.39, 3.644, 9.401], [0.205, 0.502, 15.291], [2.012, 0.276, 8.935], [4.918, 3.121, 5.702], [4.831, 6.925, 9.525], [10.025, 1.533, 5.858], [1.616, 1.105, 10.246], [9.848, 9.32, 11.494], [4.874, 4.207, 9.704], [3.613, 2.255, 6.213], [6.622, 5.86, 11.163], [8.4, 9.544, 12.272], [2.043, 9.615, 21.711], [9.049, 7.944, 22.841], [0.31, 5.507, 21.233], [3.457, 3.082, 14.547], [9.053, 2.592, 20.626], [5.066, 1.653, 14.945], [9.058, 4.517, 21.739], [3.829, 4.056, 12.775], [5.479, 8.145, 19.245], [7.3, 6.698, 22.969], [6.24, 3.51, 14.956], [7.288, 1.049, 20.45], [5.547, 1.551, 22.416], [0.098, 9.053, 19.043], [5.497, 9.784, 17.784], [3.888, 6.182, 15.956], [0.535, 3.425, 14.843], [3.794, 1.437, 16.536], [3.79, 0.216, 22.248], [7.291, 0.215, 22.26], [5.546, 7.952, 22.835], [3.649, 8.994, 19.401], [3.831, 3.65, 20.123], [0.234, 9.44, 15.807], [2.075, 1.652, 18.72], [3.801, 9.138, 23.551], [8.063, 10.073, 16.749], [9.05, 1.547, 22.432], [0.374, 0.536, 18.491], [2.194, 2.703, 16.036], [3.828, 0.459, 18.405], [3.81, 5.51, 21.231], [3.725, 6.296, 19.199], [2.048, 1.551, 22.413], [7.455, 6.16, 19.328], [2.038, 7.045, 21.035], [4.076, 6.994, 14.222], [3.785, 1.069, 20.447], [3.407, 0.242, 11.752], [5.741, 7.036, 17.607], [2.074, 2.626, 20.621], [5.56, 4.524, 21.728], [0.591, 1.429, 16.623], [0.288, 0.213, 22.258], [5.54, 7.044, 21.029], [3.799, 6.696, 22.972], [8.675, 3.757, 16.042], [0.295, 9.133, 23.56], [4.224, 10.5, 14.182], [7.186, 0.534, 18.398], [7.289, 9.136, 23.56], [5.697, 8.262, 14.537], [2.059, 4.521, 21.73], [0.3, 6.693, 22.978], [7.317, 3.562, 20.195], [7.314, 5.508, 21.231], [0.301, 3.584, 20.181], [9.271, 1.241, 14.959], [6.404, 4.583, 17.32], [5.548, 9.616, 21.699], [2.464, 9.763, 13.192], [7.408, 8.972, 19.266], [4.315, 5.264, 17.546], [9.013, 7.597, 19.007], [5.562, 2.599, 20.631], [2.045, 7.947, 22.84], [2.132, 9.799, 17.527], [0.269, 6.43, 19.339], [0.34, 1.077, 20.459], [9.052, 7.04, 21.033], [9.043, 9.611, 21.714], [1.848, 7.844, 19.077], [7.838, 0.67, 15.6], [9.68, 7.828, 10.902], [9.638, 2.861, 15.297], [0.679, 4.226, 12.94], [2.62, 8.543, 15.018], [6.514, 4.514, 13.776], [6.826, 8.475, 16.301], [6.95, 1.862, 16.642], [3.387, 5.549, 11.191], [7.109, 6.064, 17.786], [9.068, 1.46, 18.674], [5.491, 1.692, 18.76], [5.228, 5.394, 13.502], [3.05, 7.82, 12.618], [5.638, 9.797, 13.975], [2.814, 4.036, 17.281], [2.37, 6.421, 12.097]]}, "structure_after_r2SCAN": {"cell_angstrom": [10.5, 10.5, 29.0], "elements": "Si O Si O O O O Si Si Si O Si Si O O O O O Si O O O Si Si O O Si O O Si Si O Si O O O O O Si O O Si O O O O O Si Si O O O O Si Si O O O O O O Si Si O O O O Si O Si O O O Hf Hf O Hf Hf O Hf Hf O O O O O O O O O Hf Hf Hf O O O O O O O Hf Hf Hf Hf O O O O Hf O O O Hf O O Hf O O O O O Hf O O O O O Hf O O O O Hf O Hf Hf Hf Hf O O O O O Hf Be O Be In O Be In O O Be O O O O Be O Be", "tags": "11111001000011011001110101010110000100111000010100101100000111001011101122211121121121111122211112121112121211111212221211212212111211111211122111111111111111111", "positions_angstrom": [[6.359, 6.94, 9.966], [0.545, 9.474, 12.434], [1.272, 2.637, 10.671], [1.415, 7.445, 17.187], [7.267, 0.388, 10.216], [4.228, 0.771, 6.387], [3.615, 0.023, 8.741], [10.158, 6.384, 10.51], [8.544, 1.323, 6.503], [1.654, 8.799, 7.007], [7.317, 7.693, 6.484], [6.32, 3.353, 6.539], [7.008, 3.529, 16.356], [7.197, 3.414, 10.391], [10.498, 6.438, 8.928], [8.064, 7.119, 17.225], [7.648, 4.338, 12.902], [3.289, 8.769, 6.838], [4.272, 9.977, 7.356], [6.651, 8.407, 10.534], [10.436, 2.889, 11.535], [2.426, 5.475, 13.481], [1.027, 1.058, 6.218], [5.854, 2.966, 9.597], [3.034, 5.487, 8.404], [5.093, 1.727, 10.327], [7.544, 6.204, 7.127], [0.828, 6.044, 11.602], [8.376, 9.32, 8.367], [4.732, 1.052, 11.754], [7.659, 4.668, 11.333], [3.107, 3.1, 7.513], [0.102, 6.146, 7.348], [7.594, 2.522, 5.954], [7.888, 10.376, 6.087], [6.497, 0.349, 14.745], [9.104, 5.886, 6.82], [1.35, 9.315, 8.549], [1.526, 8.81, 16.332], [9.777, 10.398, 10.265], [9.074, 5.228, 10.8], [2.081, 4.222, 8.048], [1.308, 1.248, 7.824], [0.946, 4.78, 7.041], [2.177, 1.953, 5.44], [2.41, 3.1, 11.766], [8.712, 1.345, 8.147], [7.023, 9.74, 11.336], [7.343, 9.203, 7.087], [6.665, 4.953, 6.546], [4.972, 2.275, 12.83], [1.139, 9.95, 5.96], [5.792, 10.301, 12.232], [3.971, 5.575, 9.71], [8.544, 0.18, 9.271], [5.803, 9.532, 7.479], [6.145, 2.661, 8.017], [0.892, 7.412, 6.699], [7.179, 6.339, 8.706], [1.341, 0.775, 14.36], [1.386, 3.648, 9.396], [0.066, 0.569, 15.314], [2.012, 0.276, 8.935], [4.918, 3.121, 5.702], [4.818, 6.931, 9.502], [10.025, 1.533, 5.858], [1.598, 1.11, 10.24], [9.78, 9.323, 11.5], [4.837, 4.208, 9.743], [3.613, 2.255, 6.213], [6.6, 5.897, 11.159], [8.331, 9.555, 12.264], [1.858, 9.628, 21.759], [8.864, 7.956, 22.889], [0.125, 5.52, 21.281], [3.343, 3.129, 14.562], [8.872, 2.607, 20.68], [4.929, 1.691, 14.978], [8.874, 4.53, 21.787], [3.774, 4.095, 12.783], [5.296, 8.195, 19.314], [7.115, 6.711, 23.017], [6.134, 3.551, 14.965], [7.105, 1.067, 20.501], [5.362, 1.564, 22.464], [-0.072, 9.088, 19.075], [5.327, 9.837, 17.844], [3.754, 6.25, 15.988], [0.398, 3.483, 14.83], [3.632, 1.486, 16.56], [3.605, 0.229, 22.296], [7.106, 0.228, 22.308], [5.362, 7.965, 22.883], [3.459, 9.03, 19.44], [3.643, 3.662, 20.192], [0.086, 9.509, 15.841], [1.893, 1.688, 18.778], [3.617, 9.151, 23.599], [7.919, 10.134, 16.811], [8.865, 1.56, 22.48], [0.199, 0.576, 18.516], [2.058, 2.772, 16.037], [3.646, 0.511, 18.439], [3.625, 5.523, 21.28], [3.537, 6.319, 19.24], [1.864, 1.564, 22.462], [7.284, 6.177, 19.378], [1.853, 7.057, 21.083], [3.97, 7.029, 14.243], [3.606, 1.088, 20.5], [3.341, 0.281, 11.782], [5.576, 7.091, 17.678], [1.889, 2.638, 20.68], [5.375, 4.537, 21.776], [0.454, 1.499, 16.648], [0.104, 0.226, 22.306], [5.355, 7.056, 21.077], [3.614, 6.709, 23.02], [8.542, 3.812, 16.088], [0.11, 9.146, 23.608], [4.121, 10.54, 14.205], [7.012, 0.596, 18.445], [7.104, 9.149, 23.608], [5.572, 8.312, 14.581], [1.874, 4.534, 21.778], [0.115, 6.705, 23.026], [7.132, 3.577, 20.256], [7.13, 5.521, 21.279], [0.118, 3.601, 20.238], [9.127, 1.31, 15.005], [6.25, 4.644, 17.332], [5.364, 9.629, 21.747], [2.366, 9.806, 13.214], [7.232, 9.009, 19.322], [4.165, 5.331, 17.575], [8.833, 7.627, 19.059], [5.374, 2.618, 20.693], [1.861, 7.96, 22.888], [1.971, 9.87, 17.54], [0.091, 6.458, 19.389], [0.156, 1.082, 20.503], [8.868, 7.053, 21.081], [8.858, 9.624, 21.762], [1.667, 7.857, 19.117], [7.706, 0.73, 15.66], [9.608, 7.843, 10.878], [9.503, 2.94, 15.312], [0.607, 4.266, 12.92], [2.481, 8.6, 15.049], [6.437, 4.556, 13.789], [6.675, 8.533, 16.362], [6.795, 1.928, 16.696], [3.358, 5.605, 11.196], [6.933, 6.119, 17.837], [8.898, 1.51, 18.725], [5.31, 1.741, 18.809], [5.16, 5.45, 13.528], [2.965, 7.869, 12.646], [5.538, 9.842, 14.017], [2.69, 4.085, 17.294], [2.318, 6.459, 12.098]]}, "run_times": ["melt and quench of 2 cells with the learned potential PET-MAD, 64 runs (161 atoms): 4,097 to 6,039 s each on 4 vCPUs (AMD EPYC).", "r²SCAN relaxation, 128 runs (161 atoms): 120 to 942 s each on 16 vCPUs (AMD EPYC, Intel Xeon).", "HSE06 single point, 4 runs (161 atoms): 430 to 622 s each on 16 vCPUs (AMD EPYC)."]}